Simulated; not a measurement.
{"formula": "Gd3Pt2Tl3", "space_group": "P-62m", "property": "relaxed structure and formation energy", "method": {"name": "r²SCAN", "program": "our DFT code", "known_error": "On alloys and other crystals with few anions or none in our tests, it missed measured formation enthalpies by 0.05 eV per atom and volumes by 1.5% on average. Its competing phases and elements may have used any of our builds. Put on one zero, their energies agreed within 0.13 meV per atom in nine of ten, but about one magnetic run in fifty ended in another state."}, "notes": ["A learned potential took the relaxation's first steps, and DFT finished it. No distortion of lower symmetry was looked for, except any that an order of spins or orbitals brings, so the crystal may be unstable against one.", "The values with spin–orbit coupling rest on a further run, with no atom moved and the spins started along c. All the others leave it out. In our tests on six compounds, our DFT code and VASP differed by 0.01 eV per atom on average in the coupling's effect on the formation energy.", "The hull is built from a list of measured and predicted phases of these elements, in the same method. Most of those were relaxed by a learned potential and then loosely by DFT, which in a few left the potential's cell as it was.", "In our tests the cohesive energies of 22 transition metals missed by 0.4 eV per atom on average, and a compound carries its elements' errors in proportion.", "Without spin–orbit coupling, which lowers free atoms of Tl, Pb, Bi and Po, the cohesive energy is too high.", "The states at the Fermi level are averaged over about 0.1 eV.", "The formation energy is relative to ferromagnetic hcp Gd, fcc Pt and hcp Tl.", "Our list of phases has no other structure of this formula, so none was compared.", "r²SCAN can choose the wrong magnetic order in a metal."], "caution": "Some of these results are doubtful; see the notes after them.", "values": {"formation_energy_eV_per_atom": -0.807, "energy_above_hull_meV_per_atom": 0, "cohesive_energy_eV_per_atom": 4.52, "band_gap_eV": 0.0, "states_at_fermi_level_per_eV_per_atom": 0.52, "unenhanced_sommerfeld_coefficient_mJ_per_K2_per_mol_of_atoms": 1.23, "density_g_per_cm3": 12.59, "volume_Å3_per_atom": 24.31, "magnetic_order": "antiferromagnetic", "kind_of_order_is_decided_in_this_method": true, "net_moment_μB_per_formula_unit": 0.0, "formation_energy_with_spin_orbit_eV_per_atom": -0.82, "band_gap_with_spin_orbit_eV": 0.0, "states_at_fermi_level_with_spin_orbit_per_eV_per_atom": 0.51, "dimensions_of_bonding": 3, "is_polar": false, "nearest_neighbours_Å": {"Gd–Pt": 2.98, "Pt–Tl": 3.07}, "neighbours": {"Gd": "4 Pt at 2.98 Å, 6 Tl (2 at 3.27 and 4 at 3.39 Å) and 2 Gd at 3.67 Å", "Pt": "6 Gd at 2.98 Å and 3 Tl at 3.07 Å", "Tl": "2 Pt at 3.07 Å, 4 Tl (2 at 3.17 and 2 at 3.67 Å) and 6 Gd (2 at 3.27 and 4 at 3.39 Å)"}, "shortest_distances_of_other_pairs_Å": {"Pt–Pt": 3.67}, "lowest_mixture_of_other_formulas": [{"formula": "GdTl3", "space_group": "Pm-3m", "share_of_atoms": 0.5, "formation_energy_eV_per_atom": -0.3, "structure_is_from": "the Materials Project"}, {"formula": "GdPt", "space_group": "Pnma", "share_of_atoms": 0.5, "formation_energy_eV_per_atom": -1.279, "structure_is_from": "the Materials Project"}], "energy_above_that_mixture_meV_per_atom": -17}, "structure": {"cell": {"a": 7.819, "c": 3.674}, "sites": [["Gd", "3f", 0.42, 0, 0], ["Pt", "2d", "1/3", "2/3", 0.5], ["Tl", "3g", 0.7659, 0, 0.5]], "relaxed_in": "r²SCAN", "before_relaxation": {"source": "a calculated one from the Alexandria database", "space_group": "P-62m", "cell": {"a": 7.864, "c": 3.7}, "sites": [["Gd", "3f", 0.418, 0, 0], ["Pt", "2d", "1/3", "2/3", 0.5], ["Tl", "3g", 0.7651, 0, 0.5]]}}, "notes_on_the_results": {"notes": ["The relaxed crystal is itself among the listed phases, one from Alexandria.", "A non-collinear magnetic order, of which none was calculated, is likely to be lower."]}, "run_times": {"relaxation_and_ground_state": ["The learned potential PET-OMat, first guess at the structure, which DFT may not use (8 atoms): 8 s on 4 vCPUs (Intel Xeon).", "Our DFT code, r²SCAN single point, 7 runs (spin-polarised): from 11 s (8 atoms, 54 k-points) to 87 s (8 atoms, 250 k-points, light settings) on 4 vCPUs (Intel Xeon), summing to 5.2 min.", "Our DFT code, r²SCAN single point, 5 runs (16 atoms, spin-polarised): from 33 s (5×5×5 k-mesh, light settings) to 2.9 min (512 k-points) on 16 vCPUs (Intel Xeon), summing to 6.0 min.", "Our DFT code, r²SCAN relaxation, 2 runs (8 atoms, spin-polarised): 70 s (250 k-points, 5 steps) and 1.8 min (1,024 k-points, 4 steps) on 4 vCPUs (Intel Xeon).", "Our DFT code, r²SCAN relaxation (16 atoms, 512 k-points, spin-polarised, 4 steps): 85 s on 16 vCPUs (AMD EPYC 9R45).", "Our DFT code, r²SCAN single point with band energies (16 atoms, 512 k-points, bands at 102 k-points, spin-polarised): 3.4 min on 16 vCPUs (Intel Xeon).", "Our DFT code, r²SCAN single point with density of states (16 atoms, 4×4×4 k-mesh, 8×8×8 k-mesh for the density of states, spin-polarised): 2.8 min on 4 vCPUs (Intel Xeon Platinum 8488C).", "Our DFT code, r²SCAN+SOC single point with density of states (16 atoms, 4×4×4 k-mesh, 8×8×8 k-mesh for the density of states): 72 s on 16 vCPUs (AMD EPYC).", "Together these used 3.9 vCPU-hours."]}}